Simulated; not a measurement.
{"formula": "SrCN2", "space_group": "R-3m", "property": "relaxed structure and ground state", "method": {"name": "r²SCAN-L", "program": "VASP 6.6.1", "in_general": "The crystal is relaxed with density functional theory in VASP, a plane-wave PAW code, using r²SCAN-L, a meta-GGA functional that takes the density's Laplacian in place of the orbitals' kinetic energy, with spin. DFT starts from a learned potential's guess (PET-MAD or PET-OMat) where that lies near the starting structure, and from the starting structure too where the guess goes far. A few collinear magnetic orders are tried wherever a moment survives, and the relaxation keeps the starting symmetry unless such an order lowers it. All this is at 0 K, for perfectly ordered crystals, without zero-point energy, spin–orbit coupling, a Hubbard U or long-range dispersion forces. VASP gives the energies, forces and stresses, and our own optimiser moves the atoms and the cell, with the stress corrected for the finite cutoff. With moments it converges badly in VASP at these settings. In our tests on 16 small magnets a tenth of its runs failed, and only four crystals had a result after four or more hours on 16 CPUs. Four elements that it doesn't take here converged in it to energies that seem too low by over 0.1 eV per atom, and a compound could do the same.", "caveats": ["In our tests this functional took one or more elements, which it isn't run on, to energies that seem too low by over 0.1 eV per atom. A compound could do the same."]}, "structure": {"cell": {"a": 3.967, "c": 15.064}, "sites": [["Sr", "3a", 0, 0, 0], ["C", "3b", 0, 0, 0.5], ["N", "6c", 0, 0, 0.4181]], "relaxed_in": "r²SCAN-L", "starting_structure": "a measured one from the Crystallography Open Database", "before_relaxation": {"space_group": "R-3m", "cell": {"a": 3.973, "c": 15.028}, "sites": [["Sr", "3a", 0, 0, 0], ["C", "3b", 0, 0, 0.5], ["N", "6c", 0, 0, 0.418]]}}, "values": {"volume_Å3_per_atom": 17.11, "density_g_per_cm3": 3.1, "formation_energy_eV_per_atom": -0.93, "band_gap_eV": 3.28, "least_direct_gap_eV": 4.21, "magnetic_order": "none"}, "measured": ["Measured at an unlisted temperature: a = 3.973 Å and c = 15.028 Å (Liao and Dronskowski, Acta Crystallographica E, 2004; COD 2204347). The relaxed volume is 0.1% smaller. In the measured cell, the relaxed fractional coordinates put every atom within 0.01 Å of its measured place."], "notes_on_the_results": {"notes": ["Relaxed SrCN₂: space group R-3m, 4 atoms in the primitive cell, 17.11 Å³ per atom, 3.10 g/cm³", "Neighbours: Sr has 6 N at 2.62 Å [SrN₆ octahedron, angles 82 to 98°]. C has 2 N at 1.23 Å (180° apart). N has 1 C at 1.23 Å and 3 Sr at 2.62 Å. The shortest Sr–Sr distance is 3.97 Å.", "Formation energy: −0.930 eV per atom, from fcc Sr (space group Fm-3m), graphite (space group P6_3/mmc) and N₂ molecules.", "Magnetism: no moments survive from a start with parallel spins.", "Band gap (r²SCAN-L): 3.28 eV, indirect, from the zone-boundary point k = (0, 0, 1.5) to Γ. The least direct gap is 4.21 eV, at a point near k = (0.02, 0, 0.67). Here k is in the reciprocal axes of the conventional cell."]}, "run_times": {"this_calculation": ["VASP, r²SCAN-L single point, 2 runs (4 atoms): 71 s (108 k-points, spin-polarised, light settings) and 5.4 min (320 k-points) on 4 vCPUs (AMD EPYC).", "The learned potential PET-OMat, finite-difference Hessian to precondition DFT's relaxation (4 atoms): 8 s on 4 vCPUs (Intel Xeon).", "VASP, r²SCAN-L relaxation (4 atoms, 108 k-points, 4 steps): 6.8 min on 4 vCPUs (AMD EPYC).", "VASP, r²SCAN-L single point with band energies, 2 runs (4 atoms, 196 k-points): 2.0 min (bands at 15 k-points) and 3.9 min (bands at 127 k-points) on 4 vCPUs (AMD EPYC).", "Together these used 77 vCPU-minutes."]}}